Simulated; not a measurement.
{"formula": "AlGeSe", "space_group": "R-3m", "property": "band gap", "method": {"name": "HSE06, without phonons or spin–orbit coupling, but for the values that name the coupling", "program": "dft", "known_error": "In our tests on 150 semiconductors to which it gave 1 to 4 eV, HSE06 missed the measured gap by 0.3 eV on average, and was up to about 1 eV too narrow in ionic ones."}, "notes": ["HSE06's band edges were sought on its k-mesh, at points where the ground state's bands lie at or near their edges, and where its own levels pointed to a narrower gap. So a place that symmetry doesn't fix is usually taken from those bands, and is only rough.", "In our tests on 16 gaps under 4 eV, HSE06 with the coupling was 0.2 eV narrower than measured on average, and it can be 1 eV narrower in an ionic crystal.", "Coordinates of k are in the reciprocal axes of the conventional cell."], "structure": {"cell": {"a": 3.859, "c": 33.795}, "sites": [["Al", "6c", 0, 0, 0.2522], ["Ge", "6c", 0, 0, 0.18], ["Se", "6c", 0, 0, 0.3827]], "relaxed_in": "r²SCAN+rVV10", "starting_structure": "a calculated one, made by putting other elements into a structure from the Materials Project or the Crystallography Open Database and relaxing it with the learned potential PET-OMat"}, "values": {"band_gap_eV": 1.38, "gap_type": "indirect", "valence_top_at": "zone-boundary point k = (0, 0, 1.5)", "conduction_bottom_at": "near k = (0, 0.49, 1.35)", "least_direct_gap_eV": 1.45, "least_direct_gap_at": "zone-boundary point k = (0, 0, 1.5)", "band_gap_with_spin_orbit_eV": 1.28}, "ground_state": {"method": "r²SCAN+rVV10", "program": "dft", "energy_above_hull_meV_per_atom": 12, "band_gap_eV": 1.08, "magnetic_order": "none"}, "notes_on_the_results": {"notes": ["The gap with spin–orbit coupling is HSE06's, less the 0.10 eV that the coupling takes from the gap in r²SCAN on this structure."]}, "run_times": {"this_property": ["HSE06 single point with band energies (6 atoms, 98 k-points, bands at 4 k-points): 19 s on 16 vCPUs (AMD EPYC).", "r²SCAN single point, 2 runs (6 atoms): 5 s (100 k-points) and 10 s (338 k-points) on 4 vCPUs (AMD EPYC).", "r²SCAN single point with band energies, 3 runs (6 atoms, 100 k-points): from 6 s (bands at 17 k-points) to 10 s (bands at 60 k-points) on 4 vCPUs (AMD EPYC), summing to 22 s.", "r²SCAN+SOC single point with band energies (6 atoms, 100 k-points, with a search for the band edges over many further k-points): 9 s on 16 vCPUs (AMD EPYC).", "Together these used 9.9 vCPU-minutes.", "Of these, the runs added for a study of the band edges with spin–orbit coupling (methods run: r²SCAN, r²SCAN+SOC) used 4.9 vCPU-minutes.", "A calculation may also rest on runs that weren't added for it."]}}